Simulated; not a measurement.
{"formula": "SnSeS", "space_group": "P6_3mc", "property": "band gap", "method": {"name": "HSE06, without phonons or spin–orbit coupling, but for the values that name the coupling", "program": "dft", "known_error": "In our tests on 150 semiconductors to which it gave 1 to 4 eV, HSE06 missed the measured gap by 0.3 eV on average, and was up to about 1 eV too narrow in ionic ones."}, "notes": ["HSE06's band edges were sought on its k-mesh, at points where the ground state's bands lie at or near their edges, and where its own levels pointed to a narrower gap. So a place that symmetry doesn't fix is usually taken from those bands, and is only rough.", "The change that spin–orbit coupling makes to the gap is from HSE06 made self-consistent with it.", "In our tests on 16 gaps under 4 eV, HSE06 with the coupling was 0.2 eV narrower than measured on average, and it can be 1 eV narrower in an ionic crystal.", "Coordinates of k are in the reciprocal axes of the conventional cell."], "values": {"band_gap_eV": 1.44, "gap_type": "indirect", "valence_top_at": "near k = (0.1, 0, 0)", "conduction_bottom_at": "M", "least_direct_gap_eV": 1.79, "least_direct_gap_at": "M", "band_gap_with_spin_orbit_eV": 1.32, "least_direct_gap_with_spin_orbit_eV": 1.76}, "measured": ["Measured on SnSSe (alloy, P-3m1): band gap 1.59 eV (nanostructure, diffuse reflectance)."], "structure": {"cell": {"a": 3.743, "c": 12.249}, "sites": [["Sn", "2b", "1/3", "2/3", 0], ["Se", "2b", "1/3", "2/3", 0.3701], ["S", "2a", 0, 0, 0.1184]], "relaxed_in": "r²SCAN+rVV10", "starting_structure": "a calculated one from the Open Quantum Materials Database"}, "ground_state": {"method": "r²SCAN+rVV10", "program": "dft", "energy_above_hull_meV_per_atom": 15, "band_gap_eV": 1.02, "band_gap_with_spin_orbit_eV": 0.92, "magnetic_order": "none"}, "notes_on_the_results": {"notes": ["The remaining notes are on the crystal's structure and ground state.", "Another structure of this formula, one from OQMD in space group Pmn2_1, lies 10 meV per atom below the crystal."]}, "run_times": {"this_property": ["HSE06 single point with band energies, 2 runs (6 atoms): 10 s (50 k-points, bands at 2 k-points) and 31 s (147 k-points, bands at 5 k-points) on 16 vCPUs.", "HSE06+SOC single point with band energies (6 atoms, 50 k-points, bands at 2 k-points): 74 s on 16 vCPUs (AMD EPYC).", "Together these used 31 vCPU-minutes."]}}